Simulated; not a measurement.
{"formula": "BaIn6", "space_group": "P4/nbm", "property": "pair of antisites", "of": {"defect": "Ba and In on each other's sites", "charge": 0}, "method": {"name": "r²SCAN supercell, relaxed in a fixed cell", "program": "dft", "known_error": "It wasn't checked against measurement; in our tests larger cells changed it by up to 0.52 eV, and may change it by more where the two atoms aren't neighbours or leave their sites."}, "notes": ["An element's sites are numbered in the order in which the structure lists them."], "caution": "Some of these results are doubtful; see the notes after them.", "values": {"energy_to_exchange_two_nearby_atoms_eV": null}, "structure": {"origin_choice": 2, "cell": {"a": 6.86, "c": 8.886}, "sites": [["Ba", "2c", 0.75, 0.25, 0], ["In", "4g", 0.25, 0.25, 0.1642], ["In", "8m", 0.0528, 0.9472, 0.3501]], "relaxed_in": "r²SCAN", "starting_structure": "a calculated one from the Alexandria database"}, "ground_state": {"method": "r²SCAN", "program": "dft", "energy_above_hull_meV_per_atom": 36, "magnetic_order": "none"}, "notes_on_the_results": {"notes": ["Another defect let the crystal relax to a form that is 5 meV per atom lower, so the crystal may be unstable, though in a metal so small a gain may come from the sampling of k-points.", "Its energy isn't settled. Of the 24 atoms over 5.5 Å away, it moves 7 by more than the 0.5 Å that is allowed. The largest such move is In's 0.78 Å, so the supercell may be too small for it, or the crystal unstable. In a supercell of 56 atoms that repeats every 13.2 Å, the calculation gave 1.02 eV for the exchange of Ba–In2 (3.65 Å). The swap is set against the supercell relaxed without it, which lies 0.14 eV under the undistorted crystal. A lone swap's energy in this crystal may be very different, so nothing here counts as a value. A learned potential (PET-OMat) finds the crystal itself ready to distort, as DFT does, so DFT started from the undistorted crystal. Other minima weren't looked for, and one may be lower."]}, "run_times": {"this_property": ["The learned potential PET-OMat, relaxations of a supercell with an antisite pair (56 atoms, 2 defect positions): 29 s on 16 vCPUs (Intel Xeon).", "r²SCAN relaxation in a fixed cell, 3 runs (56 atoms, 2×2×2 k-mesh): from 51 s (12 steps) to 3.0 min (14 steps) on 16 vCPUs, summing to 4.7 min.", "r²SCAN single point, 3 runs: from 17 s (14 atoms, 500 k-points) to 3.2 min (56 atoms, 5×5×5 k-mesh) on 16 vCPUs, summing to 6.0 min.", "r²SCAN single point (14 atoms, 32 k-points): 13 s on 4 vCPUs (Intel Xeon).", "Together these used 3.0 vCPU-hours.", "Its runs, timed or not, include those on the perfect crystal."]}}